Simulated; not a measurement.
{"formula": "Sc2AuAs", "space_group": "Cmcm", "property": "electric field gradients and quadrupole couplings", "method": {"name": "r²SCAN", "program": "dft", "known_error": "These runs use's own PAW data, which differ from the ground state's."}, "notes": ["The gradients are for atoms at rest. Vzz is the tensor's principal value of largest size. A coupling is the size of eQVzz/h, for the isotope's tabulated quadrupole moment Q (Stone, IAEA, INDC(NDS)-0833, 2021). A site's number counts its element's sites in the structure's order.", "Spin–orbit coupling is left out, which can move the gradients at and beside Au. In our tests it moved some heavy elements' by next to nothing, and Bi's in Bi₂Se₃ by over half."], "caution": "Some of these results are doubtful; see the notes after them.", "values": {"sites": {"Sc1": {"Vzz_1e21_V_per_m2": -1.36, "asymmetry": 0.63, "isotope": "45Sc", "quadrupole_coupling_size_MHz": 7.24, "highest_NQR_line_MHz": 1.49}, "Sc2": {"Vzz_1e21_V_per_m2": 0.38, "asymmetry": 0.54, "isotope": "45Sc", "quadrupole_coupling_size_MHz": 2.03, "highest_NQR_line_MHz": 0.422}, "Au": {"Vzz_1e21_V_per_m2": -36.9, "asymmetry": 0.23, "Vzz_axis": "along b (towards a neighbouring Sc)", "isotope": "197Au", "quadrupole_coupling_size_MHz": 488, "highest_NQR_line_MHz": 246}, "As": {"Vzz_1e21_V_per_m2": -1.98, "asymmetry": 0.17, "isotope": "75As", "quadrupole_coupling_size_MHz": 14.9, "highest_NQR_line_MHz": 7.48}}}, "structure": {"cell": {"a": 3.773, "b": 22.096, "c": 3.957}, "sites": [["Sc", "4c", 0, 0.071, 0.25], ["Sc", "4c", 0, 0.3135, 0.25], ["Au", "4c", 0, 0.4531, 0.25], ["As", "4c", 0, 0.1902, 0.25]], "relaxed_in": "r²SCAN", "starting_structure": "a calculated one from the Alexandria database"}, "ground_state": {"method": "r²SCAN", "program": "dft", "energy_above_hull_meV_per_atom": 63, "magnetic_order": "none"}, "notes_on_the_results": {"notes": ["By Löwdin's projections in the DFT code, Au's d orbitals hold 9.60 electrons, and dxy + dx²−y² − (dxz + dyz)/2 − dz² is −0.02, with z along the axis of Vzz. These counts move charge from anions to cations, so they compare only between sites with like neighbours, and to about 0.03 electron. A positive imbalance makes Vzz more positive, but uneven p orbitals, which aren't counted, often outweigh it.", "The gradient at Au is less sure than the known error says. Those of linear gold(I) were 11 to 38% too small, and those of square-planar gold(III) up to 1.9 mm/s off, most of all where the measured one is near zero.", "At Sc1, Sc2 and As, a coarser mesh of k-points may change the gradient by up to a quarter, or by 0.04 × 10²¹ V/m² where it is small."]}, "run_times": {"this_property": ["r²SCAN single point with electric field gradients (8 atoms, 2,700 k-points): 1.7 min on 4 vCPUs (Intel Xeon).", "r²SCAN single point with electric field gradients on a coarser k-mesh as a check (8 atoms, 1,280 k-points): 1.9 min on 4 vCPUs (Intel Xeon).", "r²SCAN single point (8 atoms, 640 k-points): 39 s on 4 vCPUs (AMD EPYC).", "Together these used 17 vCPU-minutes."]}}